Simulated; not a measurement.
{"formula": "Ag2CdO4", "space_group": "I4_1/a", "property": "point defect", "of": {"defect": "Ag on Cd's site"}, "method": {"name": "HSE06 supercell at one k-point, with the atoms held where r²SCAN left them after a search in PBEsol, and corrected for its size", "program": "VASP 6.6.1, with our DFT code for the band gap and the permittivities, and pydefect 0.10.1 for the correction", "known_error": "This sort of defect wasn't checked systematically, but donors' levels deeper than 0.1 eV were 0.3 eV from measured ones on average, and anion vacancies' 0.5 eV."}, "notes": ["Charges from +3 to −1 were calculated, in a supercell of 70 atoms whose images lie 10.0 Å apart. There, at one mean-value k-point, away from Γ, VASP relaxed 21 defect structures with PBEsol, and then, with r²SCAN, the best at each charge that the defect held. A relaxation stops, often at its first step in the second functional, once it is predicted to gain under 4 meV more in the first or 8 meV in the second, and that gain is counted. One that runs out of steps may have up to 50 meV left. The size correction (after Kumagai and Oba) uses a static permittivity of 11.9 to 16.8 by axis.", "VASP then ran HSE06 on four of the defect's structures and on the perfect cell, with the atoms held. Those are the states that were stable in r²SCAN or might become so, with any other spin that lay lowest in PBEsol but that neither of the two could hold, and the hybrid hasn't tested any other charge. The valence-band top is the perfect cell's highest level, moved by r²SCAN's step from its k-point to the true top, and the gap of 2.2 eV is HSE06's by our DFT code.", "Where Ag has a partly filled d or f shell, its levels are less sure, since its structures and spins come from semilocal functionals, and a hybrid too can misplace such a shell.", "Each charge's spin was chosen at a k-point that splits degenerate levels, and in PBEsol unless another came close there, so a higher one may be the true one. Only the nearest neighbours are listed, so longer bonds may be left out.", "The remaining notes are on the crystal's structure and ground state.", "The gap of an oxide of Zn, Cd, In or tetravalent Sn in r²SCAN is often half the real one."], "caution": "Some of these results are doubtful; see the notes after them.", "values": {"host_band_gap_eV": 2.15, "stable_charges": [1, 0, -1], "transition_levels": [{"charges": "+1/0", "above_valence_band_eV": 0.61, "below_conduction_band_eV": 1.54}, {"charges": "0/-1", "above_valence_band_eV": 1.81, "below_conduction_band_eV": 0.34}]}, "structure": {"origin_choice": 2, "cell": {"a": 5.874, "c": 10.033}, "sites": [["Ag", "8c", 0, 0, 0], ["Cd", "4b", 0, 0.25, 0.625], ["O", "16f", 0.1541, 0.0503, 0.8245]], "relaxed_in": "r²SCAN", "starting_structure": "a guess, made by putting other elements into another crystal's structure, and relaxing or resizing it with learned potentials"}, "ground_state": {"method": "r²SCAN", "program": "our DFT code", "energy_above_hull_meV_per_atom": 0, "magnetic_order": "none"}, "notes_on_the_results": {"notes": ["As the Fermi level rises through the gap, the defect's charge goes from +1 to 0, then −1. (+1/0) lies 0.61 eV above the valence-band top and 1.54 eV below the conduction-band bottom. (0/−1) lies 1.81 eV above the valence-band top and 0.34 eV below the conduction-band bottom.", "Counting from the valence-band top, the study from r²SCAN's energies, in the same gap, has (+1/0) at 1.03 eV; (0/−1) at 1.83 eV.", "At a charge of +1, it has 8 O at 2.18 to 2.56 Å, where Cd had 8 O at 2.40 to 2.49 Å. At a charge of 0, with one unpaired electron and 47% of the atoms' spin on one Ag, it has 8 O at 2.26 to 2.60 Å, where Cd had 8 O at 2.40 to 2.49 Å. At a charge of −1, it has 8 O at 2.35 to 2.56 Å, where Cd had 8 O at 2.40 to 2.49 Å.", "At a charge of +3, HSE06 leaves a force of 1.4 eV/Å, net of any in the perfect cell, on an atom of a localised state that misses being stable by 0.08 eV, so that state might gain up to some tenths of an eV by relaxing."]}, "run_times": {"this_property": ["Our DFT code, r²SCAN single point (14 atoms, 4×4×4 k-mesh): 5 s on 4 vCPUs (AMD EPYC).", "Our DFT code, HSE06 single point with band energies (14 atoms, 5×5×5 k-mesh, bands at 2 k-points): 81 s on 16 vCPUs (AMD EPYC).", "Our DFT code, r²SCAN single point with band energies (14 atoms, 5×5×5 k-mesh, bands at 4 k-points): 9 s on 4 vCPUs (AMD EPYC).", "Our DFT code, r²SCAN DFPT Γ-point phonons, permittivity and Born charges with their ground state (14 atoms, 128 k-points, further k-points of its own for the field's response): 59 s on 16 vCPUs (AMD EPYC).", "pydefect, finite-size charge corrections, 26 runs: 2 to 4 s each on 4 vCPUs, summing to 68 s.", "Its runs, timed or not, include those on the perfect crystal, and the semilocal search for the defect's structures."]}}